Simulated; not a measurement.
{"step": "Ni(EtCp)2* + O* → Ni(EtCp)* + cyclo[C(CH2CH3)(O)CHCHCHCH]*", "abbreviations": {"EtCp": "ethylcyclopentadienyl, C7H9"}, "face": "Ni(111)", "about": "Part of a network of reactions for the thermal atomic layer deposition of Ni on itself. The slab was cut from the crystal at rev-vdW-DF2's lattice (a = 3.497 Å), and is 6.1 Å thick, with its lowest 50% of atoms held. It's a magnet in rev-vdW-DF2, with up to 0.7 μB on an atom, and the learned potentials that proposed its structures take no spin. In rev-vdW-DF2's tests of this slab with Cl, CO and an adatom, a finer k-mesh than the energies' moved an energy of adsorption by up to 0.01 eV (0.8%), a wider cell (where the site was the same) by 0.007 eV (0.4%), and more held layers by 0.01 eV (0.6%), where the percentages are of those energies' mean size. r²SCAN+rVV10 makes the clean slab a stronger magnet than rev-vdW-DF2 does (0.81 μB an atom against 0.65), and can stand apart on it: counted from CH₄ and H₂, it puts a C atom 0.48 eV higher, against at most 0.13 on the pure metals without spin.", "method": "Plane-wave PAW DFT in our DFT code. rev-vdW-DF2 made the structures and vibrations, from starts that learned potentials proposed, and r²SCAN+rVV10, optB88-vdW and RPBE are single points on those structures. optB88-vdW is close kin to rev-vdW-DF2, so their agreement shows little, and RPBE has no dispersion, so it binds large fragments too weakly. A star marks what is adsorbed. Each fragment is alone in its cell on a clean face, where a film that grows is crowded and rough. Energies are electronic, with no zero-point energy unless they say so. The slab is Ni100, with its lowest 50 atoms held, in a cell of 1.32 nm² by 25 Å, with a dipole correction. Its k-mesh is 2×2 shifted for structures and 2×2 shifted for energies, which are extrapolated from a Gaussian smearing of 0.2 eV. Each energy had a search for lower electronic states. rev-vdW-DF2's also tested for a magnet, and the other methods have spin only where it found one. Wavenumbers are with the slab held still, so by the reduced mass the stretch of a bond to one of its atoms is too low, by up to about half where that atom is much the lighter. Reactants and products are each at their lowest found, and apart, from runs that aren't among those timed here. For a metal complex that any cycle doses, a whole silane, H2, O2, O3 and N2O, that is only among the forms in which it lands from the gas. Atoms count as bonded within 1.22 times the sum of their covalent radii plus 0.1 Å, and hollows of different stacking aren't told apart.", "search": "The learned potential PET-MAD began 64 scans, and refined the lowest. Another learned potential climbed from 32 copies of the lowest tops. DFT tried 4 of the lowest paths, and a lower one may exist. Moves between sites and conformers are taken to be faster than the step. One calculator jumped between all these structures, which is the likely cause of any warning on its trajectory's energy.", "known_errors": ["Against 15 barriers of small molecules on Ru, Rh, Ir and NiAl, derived from measurements (three are those of functionals that match molecular beams, one of them RPBE), the mean absolute error was 0.41 eV (46% of the mean size) in rev-vdW-DF2, 0.50 (55%) in r²SCAN+rVV10, 0.35 (39%) in optB88-vdW and 0.16 (18%) in RPBE. On average rev-vdW-DF2 put the 7 from the gas 0.56 eV (77%) too low, the 5 splittings on the surface 0.29 eV (31%) too low and the 3 recombinations 0.28 eV (22%) too high. In rev-vdW-DF2, 29 differences between them of over 0.2 eV (0.87 on average) were 58% off, and 86% had the right sign. So rev-vdW-DF2 missed our pass mark (0.2 eV and 25%, with differences under 50% off and 85% right in sign). RPBE met it. Trends between faces are barely tested. No measured case had a halogen, a precursor or a large ligand, or was on Mo or a silicide.", "In all 26 whole reactions that were checked against tabulated enthalpies (of metal halides, carbonyls and RuO₄), all four methods put the way from the gaseous precursor to the film too far uphill, by a mean 1.6 to 1.9 eV a molecule (47% to 57% of the mean size). Their spread doesn't show this error, and how it's shared among the steps is unknown.", "A random 162 steps were searched again on PET-MAD alone, about three times as hard and from another seed. In rev-vdW-DF2 its top was over 0.1 eV lower (about 14% of a typical barrier) in 24, and that much higher in 11. Only 10 of the lower ones were converged saddles that lead to the products, and those were at most 0.5 eV lower.", "As a test of the program alone, VASP made r²SCAN+rVV10 single points on the same structures for 1099 steps of smaller fragments without spin. Its barriers differed from our DFT code's by a mean 0.004 eV (0.6% of their mean size), and by at most 0.03."], "outcome": "On the lowest proposed path DFT couldn't converge this step's saddle, so the barrier is only an estimate, which may be too high or too low. The top is no stationary point: DFT relaxed it with its reacting coordinates held where PET-MAD's path was highest, and with springs on any other bond within the adsorbate that was about to part. Its distances from the slab were held too, as a first relaxation slid away from that point or was otherwise unsound. ", "reaction_energy_eV": {"rev-vdW-DF2": -0.78, "r²SCAN+rVV10": -0.8, "optB88-vdW": -0.77, "RPBE": -0.46, "range": "0.34 eV, 48% of their mean size (0.03 eV without RPBE)", "signs": "agree"}, "in_rev-vdW-DF2": {"apart": {"Ni(EtCp)2*": "C to 1 Ni (×2); C to 3 Ni", "O*": "O to 3 Ni", "Ni(EtCp)*": "Ni to 3 Ni", "cyclo[C(CH2CH3)(O)CHCHCHCH]*": "O to 2 Ni; C to 1 Ni (×4)"}, "at_the_top": {"bonds_to_the_slab_Å": {"C26–Ni(s)": [2.1], "C28–Ni(s)": [1.93], "C30–Ni(s)": [2.17, 2.2, 2.26], "C32–Ni(s)": [2.1], "O34–Ni(s)": [1.81, 1.82, 1.85]}, "own_bonds_Å": {"C2–C6": 1.53, "Ni1–C9": 2.18, "C6–C9": 1.5, "Ni1–C10": 2.13, "C9–C10": 1.44, "Ni1–C12": 2.11, "C10–C12": 1.43, "Ni1–C14": 2.09, "C12–C14": 1.43, "Ni1–C16": 2.14, "C9–C16": 1.43, "C14–C16": 1.43, "C18–C22": 1.53, "C22–C25": 1.51, "C25–C26": 1.45, "C26–C28": 1.48, "Ni1–C30": 2.09, "C28–C30": 1.49, "Ni1–C32": 2.07, "C25–C32": 1.45, "C30–C32": 1.5}, "bader_charge_e": -0.93, "bader_charges_e": {"Ni1": 0.62, "C2": 0.02, "C6": 0.06, "C9": -0.08, "C10": -0.12, "C12": -0.12, "C14": -0.12, "C16": -0.11, "C18": 0.03, "C22": 0.06, "C25": -0.07, "C26": -0.12, "C28": -0.16, "C30": -0.28, "C32": -0.19, "O34": -0.89}, "work_function_eV": {"clean": 5.34, "with_it": 4.07}, "d_band_centre_of_the_bonded_atoms_when_clean_eV": -1.46, "moment_of_the_cell_μB": {"clean": 64.57, "with_it": 61.6}, "largest_move_of_a_slab_atom_Å": 0.24, "wavenumbers_cm-1": "49i 29 45 59 75 95 96 101 104 134 139 157 162 179 222 226 252 256 269 311 328 339 390 395 416 417 433 477 499 509 566 570 588 614 698 740 748 758 774 779 791 805 812 831 859 861 872 885 886 967 968 982 1007 1012 1029 1036 1041 1041 1047 1050 1112 1142 1185 1193 1213 1233 1238 1241 1270 1284 1323 1332 1344 1352 1355 1378 1383 1406 1412 1422 1438 1438 1455 1458 2625 2853 2879 2905 2914 2939 2958 2967 2988 3019 3032 3040 3079 3116 3118 3132 3141 3151"}}, "notes": ["Ni(EtCp)2* is taken as it lands from the gas, with no full bond from its Ni to the slab. A form with one may be much lower, and may be the one in which it lands on another face.", "Whatever has over nine atoms other than H is in a wider cell than the rest. Each energy is taken against its own cell's clean slab."], "run_times": ["a search for a fragment's poses with the learned potential PET-MAD (133 atoms): 2,080 s on 16 vCPUs (AMD EPYC).", "a search for a step's saddles with the learned potential PET-MAD (134 atoms): 8,071 s on 16 vCPUs (AMD EPYC).", "rev-vdW-DF2 search for a saddle and its ends in our DFT code, with the learned potential PET-MAD choosing the steps (134 atoms): 38,929 s on 16 vCPUs (Intel Xeon).", "rev-vdW-DF2 relaxation of a slab in our DFT code (100 atoms): 535 s on 16 vCPUs (Intel Xeon).", "rev-vdW-DF2 single point on a slab in our DFT code, with a search for lower electronic states, 3 runs (100 to 134 atoms): 339 to 577 s each on 16 vCPUs (AMD EPYC, Intel Xeon).", "r²SCAN+rVV10 single point on a slab in our DFT code, with a search for lower electronic states, 2 runs (100 to 134 atoms): 732 to 955 s each on 16 vCPUs (AMD EPYC, Intel Xeon).", "optB88-vdW single point on a slab in our DFT code, with a search for lower electronic states, 2 runs (100 to 134 atoms): 458 to 526 s each on 16 vCPUs (AMD EPYC, Intel Xeon).", "RPBE single point on a slab in our DFT code, with a search for lower electronic states, 2 runs (100 to 134 atoms): 289 to 389 s each on 16 vCPUs (AMD EPYC, Intel Xeon).", "searches for saddles and their ends with a learned potential, and not DFT (134 atoms): 30 s on one shared H100.", "rev-vdW-DF2 relaxation of a held top in our DFT code, with the learned potential PET-MAD choosing the steps (134 atoms): 617 s on 16 vCPUs (Intel Xeon).", "rev-vdW-DF2 force constants of an adsorbate by finite differences in our DFT code, 6 runs (134 atoms): 1,503 to 2,610 s each on 16 vCPUs (AMD EPYC)."]}